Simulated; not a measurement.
{"formula": "Ba2CuZnSn2", "space_group": "P-6m2", "property": "Mössbauer parameters", "of": {"nucleus": "119Sn"}, "method": {"name": "r²SCAN", "program": "dft", "known_error": "In our tests its isomer shifts missed 27 measured ones by 0.12 mm/s on average, and its splittings were typically a quarter off, and too large for tin(II)."}, "notes": ["The parameters are for atoms at rest. Velocities are for the γ ray of 23.87 keV. The splitting has the sign of eQVzz, for the excited level's tabulated quadrupole moment Q of −132 mb (Stone, IAEA, INDC(NDS)-0833, 2021). A site's number counts its element's sites in the structure's order.", "The isomer shift is against CaSnO₃ or SnO₂, from the density at the nucleus by a straight line that is fitted to the measured shifts of 27 sites. How well it ranks similar crystals hasn't been tested.", "Spin–orbit coupling is left out, which can move the gradients at and beside Sn. In our tests it moved some heavy elements' by next to nothing, and Bi's in Bi₂Se₃ by over half."], "structure": {"cell": {"a": 4.601, "c": 10.169}, "sites": [["Ba", "2g", 0, 0, 0.2421], ["Cu", "1c", "1/3", "2/3", 0], ["Zn", "1f", "2/3", "1/3", 0.5], ["Sn", "1d", "1/3", "2/3", 0.5], ["Sn", "1e", "2/3", "1/3", 0]], "relaxed_in": "r²SCAN", "starting_structure": "a calculated one from the Open Quantum Materials Database"}, "values": {"sites": {"Sn1": {"isomer_shift_mm_per_s": 1.86, "quadrupole_splitting_mm_per_s": 0.75, "Vzz_1e21_V_per_m2": -8.99, "asymmetry": 0, "Vzz_axis": "along c"}, "Sn2": {"isomer_shift_mm_per_s": 1.9, "quadrupole_splitting_mm_per_s": 1.01, "Vzz_1e21_V_per_m2": -12.2, "asymmetry": 0, "Vzz_axis": "along c"}}, "mean_isomer_shift_mm_per_s": 1.88}, "ground_state": {"method": "r²SCAN", "program": "dft", "energy_above_hull_meV_per_atom": 66, "magnetic_order": "none"}, "notes_on_the_results": {"notes": ["By Löwdin's projections, Sn1's valence shell holds 1.52 s and 3.60 p electrons, of which the p orbital along the axis of Vzz holds 1.28 electrons, and the two across it 1.16 each on average; Sn2's valence shell holds 1.45 s and 3.30 p electrons, of which the p orbital along the axis of Vzz holds 1.23 electrons, and the two across it 1.03 each on average. These counts move charge from anions to cations, so they compare only between sites with like neighbours, and to about 0.03 electron. In our tests an imbalance of under 0.2 electron followed the gradient poorly. In a few test crystals an s electron was worth about +3.6 mm/s of shift, and a p electron −0.4."]}, "run_times": {"this_property": ["r²SCAN single point with electric field gradients (6 atoms, 2,592 k-points): 12 s on 16 vCPUs (AMD EPYC).", "r²SCAN single point with electric field gradients (6 atoms, 1,372 k-points): 25 s on 4 vCPUs (AMD EPYC).", "r²SCAN single point (6 atoms, 605 k-points): 27 s on 4 vCPUs (Intel Xeon).", "Together these used 6.7 vCPU-minutes."]}}